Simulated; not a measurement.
{"formula": "FePt3", "space_group": "Pm-3m", "property": "dilute substitutional solute", "of": {"solute": "Ni"}, "method": {"name": "r²SCAN supercell, relaxed in a fixed cell and corrected for its strain", "program": "dft", "known_error": "In pure non-magnetic metals, plain r²SCAN missed 22 measured heats of solution by 0.13 eV on average and up to 0.5, 32 changes of volume by 0.6 Å³ and up to 3.8, with transition metals' the worst, and 18 bindings with a vacancy by 0.07 eV and up to 0.2, and all three heats at saturation were 0.3 to 0.7 eV too high; no compound was checked; no magnet was checked in this functional."}, "notes": ["Those differ slightly, which adds to the error of any difference between the runs, and can by itself fail a check.", "One atom of Ni took the place of one of Pt or Fe in an antiferromagnetic supercell of 64 atoms that repeats every 11.0 Å, and the atoms were relaxed in the fixed cell. Each of three unlike sites was calculated.", "The values leave out spin–orbit coupling.", "The remaining notes are on the crystal's structure and ground state.", "A non-collinear magnetic order, of which none was calculated, may be lower.", "r²SCAN can give a metal moments that are too large, or that the real one lacks, and can choose the wrong order."], "caution": "Some of these results are doubtful; see the notes after them.", "structure": {"cell": {"a": 3.884}, "sites": [["Fe", "1a", 0, 0, 0], ["Pt", "3c", 0, 0.5, 0.5]], "relaxed_in": "r²SCAN", "starting_structure": "a measured one from the Crystallography Open Database"}, "values": {"replaces": "Pt", "heat_of_solution_from_its_element_eV": -0.14, "chemical_potential_of_the_replaced_atom_for_that_heat_from_its_element_eV": -0.27, "heat_of_solution_at_saturation_eV": 0.16, "change_of_volume_Å3_per_solute_atom": -4.0, "solute_moment_μB": 1.0}, "ground_state": {"method": "r²SCAN", "program": "dft", "energy_above_hull_meV_per_atom": 0, "magnetic_order": "antiferromagnetic"}, "notes_on_the_results": {"notes": ["Its heat of solution on Pt is −0.14 eV, counted from ferromagnetic fcc Ni (space group Fm-3m), so dissolving it gives off heat. That is for the growth of the host that favours the solute most, with a chemical potential, counted from the element at 0 K, of −0.27 eV for Pt, in equilibrium with solid FePt₂ from Alexandria. The heat would be −0.11 eV on Fe and −0.03 eV on Pt, in the growth that favours each. So those differences needn't be site preferences. The Ni prefers the site of Pt to that of Fe by 0.60 eV where the host is grown poorest in Pt, and the site of Fe to that of Pt by 0.17 eV where it is poorest in Fe. At saturation the heat on Pt is 0.16 eV, with chemical potentials, counted from the elements at 0 K, of −0.28 eV for Ni and −0.26 eV for Pt, in equilibrium with solid FeNiPt₂ from the Materials Project. The higher the heat at saturation, the less dissolves.", "With the Ni on Pt, relaxing moves the nearest atoms: 8 Pt by 0.06 Å inwards; 4 Fe by 0.02 Å inwards. The Ni stays on the site, and as nearest neighbours has 8 Pt at 2.68 Å and 4 Fe at 2.74 Å. By the cell's stress and the host's bulk modulus, each atom of Ni would shrink the crystal by 4.0 Å³, or 27% of a mean atom's volume. The Ni has a moment of 0.97 μB. A real solute's may fluctuate or be screened, which this calculation can't show, and its size and heat depend on it. The cell has a net moment of 1.81 μB, along the solute's.", "On Fe the Ni would change the volume by −1.0 Å³, has a moment of 1.28 μB, and has 12 Pt at 2.72 to 2.78 Å. On Pt it would change the volume by −3.8 Å³, has a moment of 0.89 μB, and has 8 Pt at 2.65 to 2.71 Å and 4 Fe at 2.69 to 2.78 Å.", "No site between the atoms was calculated. Each cell was relaxed again after the Ni had been pushed 0.3 Å off its place, so that no symmetry could hold it. That lowered the cell's energy by 0.07 eV for the lone Ni on Fe, and the results above are for that form. A lower form may still have been missed. Zero-point motion and the entropy of vibrations are left out.", "The remaining notes are on the crystal's structure and ground state.", "Learned potentials relaxed some other structures of this formula and put them higher, and DFT didn't calculate them, so one may still be lower.", "In its magnetic order, a distortion strains the crystal by up to 0.8%, which is averaged out in the structure that is given."]}, "run_times": {"this_property": ["Choice of a supercell: 3 s on 16 vCPUs (AMD EPYC).", "r²SCAN single point (8 atoms, 1,152 k-points, spin-polarised): 12 s on 16 vCPUs (AMD EPYC).", "r²SCAN single point, 12 runs (spin-polarised): from 12 s (8 atoms, 1,152 k-points) to 26 min (64 atoms, 144 k-points) on 16 vCPUs (AMD EPYC), summing to 49 min.", "r²SCAN relaxation in a fixed cell (64 atoms, 16 k-points, spin-polarised, 3 steps): 6.3 min on 16 vCPUs (AMD EPYC).", "r²SCAN single point, 2 runs (64 atoms, spin-polarised): 2.8 min (16 k-points) and 18 min (144 k-points) on 16 vCPUs (AMD EPYC).", "r²SCAN relaxation in a fixed cell, 9 runs (64 atoms, 16 k-points, spin-polarised): from 31 s (3 steps) to 5.3 min (5 steps) on 16 vCPUs (AMD EPYC), summing to 21 min.", "Together these used 26 vCPU-hours.", "Its runs, timed or not, include those on the perfect crystal, but not any shared ones behind its elements' energies and its competing phases."]}}